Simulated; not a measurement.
{"formula": "AgC3N2H6S", "space_group": "P-1", "property": "relaxed structure and formation energy", "method": {"name": "r²SCAN+rVV10", "program": "dft", "known_error": "On molecular and organic crystals with hydrogen in our tests, none with a Hubbard U, it put 14 formation energies 0.1 eV per atom below their measured enthalpies, and made volumes 5% too small, on average. Its competing phases and elements may have used any of our builds. Put on one zero, their energies agreed within 0.13 meV per atom in nine of ten, but about one magnetic run in fifty ended in another state."}, "notes": ["The hull is built from a list of measured and predicted phases of these elements, in the same method. Most of those were relaxed by a learned potential and then loosely by DFT, which in a few left the potential's cell as it was.", "In our tests the cohesive energies of 22 transition metals missed by 0.4 eV per atom on average, and a compound carries its elements' errors in proportion.", "The formation energy leaves out zero-point energy, which matters with so much hydrogen, and in our tests those of compounds rich in N–H bonds lay 0.06 to 0.19 eV per atom below their measured enthalpies.", "An organic compound can lie far above the hull and still keep, since its bonds change only over high barriers.", "A label such as C1 counts that element's sites, in the structure's order.", "The formation energy is relative to fcc Ag, graphite, N₂ molecules, H₂ molecules and orthorhombic S₈.", "Our list of phases has no other structure of this formula, so none was compared.", "r²SCAN+rVV10 puts Cu's and Ag's filled d levels too high, so such a compound's gap is typically 0.6 to 1.1 eV too narrow, and can close."], "values": {"formation_energy_eV_per_atom": -0.082, "energy_above_hull_meV_per_atom": 168, "cohesive_energy_eV_per_atom": 4.16, "band_gap_eV": 3.43, "gap_is_direct": false, "least_direct_gap_eV": 3.73, "density_g_per_cm3": 2.54, "volume_Å3_per_atom": 10.57, "magnetic_order": "none", "dimensions_of_bonding": 2, "is_polar": false, "nearest_neighbours_Å": {"N–H": 1.02, "C–H": 1.09, "C–N": 1.17, "C–S": 1.64, "Ag–N": 2.24}, "neighbours": {"Ag": "2 N at 2.24 and 2.27 Å (120° apart), 2 S at 2.60 and 2.74 Å and 1 Ag at 3.04 Å [AgN₂S₂ tetrahedron, angles 92 to 120°]", "C1": "1 N at 1.17 Å and 1 S at 1.64 Å (N–C–S 178°)", "C2": "2 H at 1.10 Å (107° apart) and 2 C at 1.51 and 1.52 Å (C–C–C 114°)", "C3": "2 H at 1.09 and 1.10 Å (108° apart), 1 N at 1.48 Å and 1 C at 1.51 Å (N–C–C 112°)", "N1": "2 H at 1.02 Å (106° apart), 1 C at 1.48 Å and 1 Ag at 2.27 Å (C–N–Ag 118°)", "N2": "1 C at 1.17 Å and 1 Ag at 2.24 Å (C–N–Ag 156°)", "H1": "1 N at 1.02 Å, facing 1 S at 2.59 Å (N–H···S 175°)", "H2": "1 N at 1.02 Å, facing 1 N at 2.30 Å (N–H···N 142°)", "H3, H4, H5 and H6": "1 C at 1.09 to 1.10 Å", "S": "1 C at 1.64 Å and 2 Ag at 2.60 and 2.74 Å"}, "lowest_mixture_of_other_formulas": [{"formula": "(NH4)2S", "space_group": "Fm-3m", "share_of_atoms": 0.564, "formation_energy_eV_per_atom": -0.377, "structure_is_from": "OQMD"}, {"formula": "C", "share_of_atoms": 0.205}, {"formula": "C3H6N6", "space_group": "P2_1/c", "share_of_atoms": 0.128, "formation_energy_eV_per_atom": -0.23}, {"formula": "Ag2S", "space_group": "P2_1/c", "share_of_atoms": 0.077, "formation_energy_eV_per_atom": -0.107, "structure_is_from": "the Materials Project"}, {"formula": "Ag", "share_of_atoms": 0.026}], "energy_above_that_mixture_meV_per_atom": 168}, "measured": ["Measured at an unlisted temperature: a = 5.994 Å, b = 7.145 Å, c = 7.622 Å, α = 73.63°, β = 69.97° and γ = 82.16° (Ren et al., Journal of the Chemical Society Dalton Transactions, 2001; COD 7010280). The relaxed volume is 6.5% smaller. In the measured cell, the relaxed fractional coordinates put every atom but H within 0.13 Å of its measured place, and every H within 0.38 Å. A measured place of H is often rough, above all where it was found with X-rays, which hardly see H and put it too near the atom that it is bonded to. One C atom's nearest N in the measured crystal lies at 1.14 Å, and in the relaxed one those two lie 1.17 Å apart. Either the calculation or the measurement may be at fault, since published coordinates are often much less sure than the cell.", "Measured: volume 11.31 Å³/atom (293 K, diffraction)."], "structure": {"cell": {"a": 5.909, "b": 6.994, "c": 7.371, "alpha": 73.72, "beta": 70.31, "gamma": 81.85}, "sites": [["Ag", "2i", 0.0287, 0.1491, 0.1051], ["C", "2i", 0.3915, 0.7541, 0.1337], ["C", "2i", 0.4621, 0.0629, 0.4116], ["C", "2i", 0.4997, 0.7169, 0.6337], ["N", "2i", 0.2424, 0.6766, 0.6912], ["N", "2i", 0.3988, 0.2592, 0.9345], ["H", "2i", 0.1904, 0.7002, 0.5679], ["H", "2i", 0.2215, 0.5295, 0.7613], ["H", "2i", 0.2708, 0.0466, 0.4383], ["H", "2i", 0.3956, 0.3421, 0.4953], ["H", "2i", 0.4381, 0.9907, 0.7216], ["H", "2i", 0.4358, 0.3632, 0.242], ["S", "2i", 0.0977, 0.7668, 0.2354]], "relaxed_in": "r²SCAN+rVV10", "before_relaxation": {"source": "a measured one from the Crystallography Open Database", "space_group": "P-1", "cell": {"a": 5.994, "b": 7.145, "c": 7.622, "alpha": 73.63, "beta": 69.97, "gamma": 82.16}, "sites": [["Ag", "2i", 0.031, 0.1667, 0.099], ["C", "2i", 0.3884, 0.7579, 0.1258], ["C", "2i", 0.4706, 0.0659, 0.4128], ["C", "2i", 0.4873, 0.7197, 0.6269], ["N", "2i", 0.2309, 0.686, 0.6806], ["N", "2i", 0.4094, 0.2564, 0.936], ["H", "2i", 0.1652, 0.7231, 0.5756], ["H", "2i", 0.2103, 0.5729, 0.7226], ["H", "2i", 0.3055, 0.0544, 0.4328], ["H", "2i", 0.4259, 0.3272, 0.4852], ["H", "2i", 0.4396, 0.9792, 0.6998], ["H", "2i", 0.4552, 0.3532, 0.2693], ["S", "2i", 0.0944, 0.7762, 0.2233]]}}, "notes_on_the_results": {"notes": ["DFT reaches this structure both by itself and after a learned potential has taken the relaxation's first steps. No distortion of lower symmetry was looked for, except any that an order of spins or orbitals brings, so the crystal may be unstable against one.", "Its volume ends 6% smaller than in the measured structure from which it began. The calculation leaves out thermal and zero-point expansion.", "Through its 2 N and 2 S, Ag shares an edge with 1 Ag. That count leaves out C.", "The strongest bonds, judged by their lengths, form layers, and the shortest contact between those is N–H at 2.30 Å. Between atoms other than H it is N–N at 3.16 Å.", "No moments survive from a start with parallel spins.", "The band gap is indirect, from the zone-boundary point k = (0.5, 0, 0) to the zone-boundary point k = (0, 0.5, 0). The least direct gap lies at a point near k = (0.14, −0.33, 0.01). Here k is in the reciprocal axes of the conventional cell."]}, "run_times": {"relaxation_and_ground_state": ["The learned potential PET-MAD, first guess at the structure, which DFT may not use (26 atoms): 20 s on 4 vCPUs (AMD EPYC).", "r²SCAN+rVV10 single point, 2 runs (26 atoms, 36 k-points, spin-polarised): 9 to 15 s each on 16 vCPUs (AMD EPYC).", "r²SCAN+rVV10 relaxation, 5 runs (26 atoms): from 8 s (36 k-points, 2 steps) to 33 s (36 k-points, 14 steps) on 16 vCPUs (AMD EPYC), summing to 82 s.", "r²SCAN+rVV10 single point with band energies, 2 runs (26 atoms, 36 k-points): 7 s (bands at 59 k-points) and 10 s (bands at 156 k-points) on 16 vCPUs (AMD EPYC).", "Together these used 34 vCPU-minutes."]}}